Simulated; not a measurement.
{"formula": "Ti3CTe", "space_group": "Cmcm", "property": "orbital make-up of the electronic states", "method": {"name": "r²SCAN, with Löwdin's projections of the states", "program": "our DFT code", "known_error": "In our tests on 61 crystals, our DFT code and VASP agreed within 0.05 eV on a centre and 1 point on a share nine times in ten, but another choice of orbitals often changes a share by 10 to 60% of itself, and typically moves a centre by 0.1 eV, or by 0.3 for an early metal's d and 0.7 for a metal's p."}, "notes": ["Our DFT code projects the states on free atoms' orbitals, made orthogonal by Löwdin's method, and our own script averages over energy, so counts and shares are approximate.", "A shell's centre is the mean energy of the middle 80% of its filled states, over all its element's atoms, and its marks are the means around their 10% and 90% points. Its count includes its share of the bonds, so a formally empty shell has one too.", "Energies are from the Fermi level, and states are counted down to −17 eV. A shell may have gaps between its marks, so its centre is a mean and needn't be a level. Weight in a distant band can pull a mark far out, and the centre too.", "Densities of states are of both spins, and are converged to about 5%, except beside narrow peaks and in dips. Those at the Fermi level are averaged over about 0.1 eV, so beside a steep edge they take in its tail.", "The rest of the states lies in shells that aren't named, such as most elements' outer s, or in no orbital, as between the atoms. Most metals' empty p shells aren't projected on, so their neighbours' counts and shares take in part of that weight.", "These states are calculated without spin–orbit coupling, which would split Te 5p."], "structure": {"cell": {"a": 3.358, "b": 11.088, "c": 8.246}, "sites": [["Ti", "4c", 0, 0.0421, 0.25], ["Ti", "8f", 0, 0.3821, 0.0473], ["C", "4a", 0, 0, 0], ["Te", "4c", 0, 0.7442, 0.25]], "relaxed_in": "r²SCAN", "starting_structure": "a calculated one from the Alexandria database"}, "values": {"filled_shells": {"Ti 3d": {"electrons_per_atom": 3.0, "centre_eV": -2.22, "lower_mark_eV": -6.3, "upper_mark_eV": -0.4}, "C 2p": {"electrons_per_atom": 3.4, "centre_eV": -3.65, "lower_mark_eV": -5.2, "upper_mark_eV": -2.7}, "Te 5s": {"electrons_per_atom": 1.6, "centre_eV": -13.33, "lower_mark_eV": -14.1, "upper_mark_eV": -10.7}, "Te 5p": {"electrons_per_atom": 4.4, "centre_eV": -5.18, "lower_mark_eV": null, "upper_mark_eV": -2.7}}, "states_at_the_fermi_level_per_eV_per_atom": 0.57, "mean_states_per_eV_per_atom_in_ranges_from_the_fermi_level": {"−1.5 to 0 eV": 0.62, "−0.3 to 0 eV": 0.5, "0 to 0.3 eV": 0.81, "0 to 1.5 eV": 0.89}, "shares_at_the_fermi_level_percent": {"Ti 3d": 89, "Te 5p": 3, "C 2p": 2, "the rest": 7}, "states_at_the_fermi_level_per_eV_per_atom_of_its_element": {"Ti 3d": 0.85, "C 2p": 0.053, "Te 5s": 0.012, "Te 5p": 0.072}}, "ground_state": {"method": "r²SCAN", "program": "our DFT code", "energy_above_hull_meV_per_atom": 37, "magnetic_order": "none"}, "notes_on_the_results": {"notes": ["Part of Te 5p lies far down, among the s bands, which pull its lower mark down to −6.8 eV, so that isn't given as a value.", "Within 1.5 eV of the Fermi level the density of states, per eV and atom and averaged over about 0.1 eV, is highest (1.19) at the lower end of that range. Within 1.5 eV of the Fermi level it is lowest (0.48) at −0.30 eV."]}, "run_times": {"this_property": ["Our DFT code, r²SCAN single point with density of states (10 atoms, 605 k-points, 3,200-point k-mesh for the density of states): 20 s on 16 vCPUs (AMD EPYC)."]}}